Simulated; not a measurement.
{"formula": "CuSi2P3", "space_group": "Cc", "property": "surface energy and band edges", "of": {"face": "(0 0 1)", "terminations": ["CuSi2, with 3 P at 0.74 Å beneath it as cut", "3 P, with CuSi2 at 0.74 Å beneath it as cut"]}, "method": {"name": "r²SCAN on a slab", "program": "dft"}, "notes": ["The cut breaks 5.6 Si–P (2.29 Å) and 2.8 Cu–P (2.25 Å) bonds per nm², for the two new faces together.", "The slab's two sides differ, so its energy and stress are their means, and any pair of numbers is in the order of the terminations.", "The slab is bare and stoichiometric. A learned potential (PET-OMat) chose its cut."], "caution": "Some of these results are doubtful; see the notes after them.", "structure": {"cell": {"a": 6.383, "b": 11.104, "c": 6.389, "beta": 109.06}, "sites": [["Cu", "4a", 0, 0.0859, 0], ["Si", "4a", 0.0054, 0.249, 0.497], ["Si", "4a", 0.4834, 0.0824, 0.4958], ["P", "4a", 0.1176, 0.0832, 0.3729], ["P", "4a", 0.1245, 0.2526, 0.8769], ["P", "4a", 0.1267, 0.4183, 0.374]], "relaxed_in": "r²SCAN", "starting_structure": "a calculated one from the Alexandria database", "slab": {"atoms": 36, "thickness_A": 18.1, "surface_cell": {"a": 6.38, "b": 6.4, "gamma": 119.9}}}, "values": {"mean_surface_energy_J_per_m2": null, "ionisation_energy_eV": null, "electron_affinity_eV": null}, "ground_state": {"method": "r²SCAN", "program": "dft", "energy_above_hull_meV_per_atom": 0, "magnetic_order": "none"}, "notes_on_the_results": {"notes": ["As cut, the slab has an electric field inside, from a polar cut or from charge that passes between its sides, and it wasn't relaxed. Another termination of this face needn't have one. Such a field tilts a slab's levels, and makes its energy depend on its thickness. So its figures are unreliable, and none is given as a value.", "The remaining notes are on the crystal's structure and ground state.", "At its size, the gap in r²SCAN is typically 20 to 40% too narrow, by our tests, and can be under half the real one."], "on_the_method": {"known_error": "None applies, since it gives no value."}}, "run_times": {"this_property": ["The learned potential PET-OMat, first guess at the structure, which DFT may not use (12 atoms): 9 s on 4 vCPUs (AMD EPYC).", "The learned potential PET-OMat, screening and relaxations of candidate slabs, 4 runs (at most 128 atoms): from 84 s (1 face) to 5.6 min (15 faces) on 16 vCPUs, summing to 12 min.", "r²SCAN relaxation in a fixed cell, 11 runs (cell with vacuum): from 17 s (24 atoms, 16 k-points, 6 steps) to 2.5 min (60 atoms, 30 k-points, 6 steps) on 16 vCPUs (AMD EPYC), summing to 11 min.", "r²SCAN single point, 24 runs: from 14 s (24 atoms, 16 k-points, cell with vacuum) to 5.3 min (72 atoms, 42 k-points, cell with vacuum) on 16 vCPUs, summing to 30 min.", "r²SCAN single point, 5 runs: from 19 s (12 atoms, 175 k-points) to 34 s (12 atoms, 160 k-points) on 4 vCPUs, summing to 2.2 min.", "r²SCAN single point with band energies, 2 runs (cell with vacuum): 48 s (36 atoms, 25 k-points, bands at 20 k-points) and 3.0 min (72 atoms, 42 k-points, bands at 17 k-points) on 16 vCPUs (AMD EPYC).", "r²SCAN single point with band energies, 2 runs (12 atoms, bands at 1 k-point): 15 s (80 k-points) and 17 s (100 k-points) on 4 vCPUs (Intel Xeon).", "HSE06 single point with band energies (12 atoms, 80 k-points, bands at 4 k-points): 33 s on 16 vCPUs (AMD EPYC).", "HSE06 single point, 4 runs (cell with vacuum): from 2.4 min (24 atoms, 9 k-points) to 26 min (48 atoms, 9 k-points) on 16 vCPUs (AMD EPYC), summing to 48 min.", "Together these used 28 vCPU-hours.", "These runs were for 5 cuts of its faces together."]}}